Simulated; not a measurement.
{"formula": "TaVAl2", "space_group": "P4/mmm", "property": "electric field gradients and quadrupole couplings", "method": {"name": "r²SCAN", "program": "dft", "known_error": "In our tests on 74 crystals, none a known magnet or with a U, 83 quadrupole couplings lay typically 10% from the measured ones, but small ones can be far off, and in four salts with nearly degenerate d orbitals Fe's Mössbauer splittings were mostly 1.6 to 3 times too large."}, "notes": ["The gradients are for atoms at rest. Vzz is the tensor's principal value of largest size. A coupling is the size of eQVzz/h, for the isotope's tabulated quadrupole moment Q (Stone, IAEA, INDC(NDS)-0833, 2021).", "Spin–orbit coupling is left out, which can move the gradients at and beside Ta. In our tests it moved some heavy elements' by next to nothing, and Bi's in Bi₂Se₃ by over half.", "The gradients are those of the magnetic state, whose order, uneven filling of the orbitals or slight distortion can give a site a gradient or an asymmetry that the structure's symmetry forbids. Where it makes a site's atoms differ, the largest is given. An NQR line leaves out the hyperfine field of that order, which would split it."], "caution": "Some of these results are doubtful; see the notes after them.", "values": {"sites": {"Ta": {"Vzz_1e21_V_per_m2": 14.6, "asymmetry": 0.0, "isotope": "181Ta", "quadrupole_coupling_size_MHz": 1116, "highest_NQR_line_MHz": 239}, "V": {"Vzz_1e21_V_per_m2": 2.9, "asymmetry": 0.0, "isotope": "51V", "quadrupole_coupling_size_MHz": 3.64, "highest_NQR_line_MHz": 0.78}, "Al": {"Vzz_1e21_V_per_m2": -2.37, "asymmetry": 0.36, "Vzz_axis": "along c", "isotope": "27Al", "quadrupole_coupling_size_MHz": 8.39, "highest_NQR_line_MHz": 2.46}}}, "structure": {"cell": {"a": 3.876, "c": 4.11}, "sites": [["Ta", "1a", 0, 0, 0], ["V", "1c", 0.5, 0.5, 0], ["Al", "2e", 0, 0.5, 0.5]], "relaxed_in": "r²SCAN", "starting_structure": "a calculated one from the Alexandria database"}, "ground_state": {"method": "r²SCAN", "program": "dft", "energy_above_hull_meV_per_atom": 59, "magnetic_order": "antiferromagnetic"}, "notes_on_the_results": {"notes": ["By Löwdin's projections, Al's p orbital along the axis of Vzz holds 0.94 electrons, and the two across it 0.74 each on average. These counts move charge from anions to cations, so they compare only between sites with like neighbours, and to about 0.03 electron. In our tests such counts followed large changes of a gradient, but not always those of about 10%.", "At Ta and V, a coarser mesh of k-points may change the gradient by up to a quarter, or by 0.04 × 10²¹ V/m² where it is small.", "The remaining notes are on the crystal's structure and ground state.", "Only some starts reach its moments, and DFT often gives such a metal moments that the real one lacks, so this one's may not be real."]}, "run_times": {"this_property": ["r²SCAN single point with electric field gradients, 2 runs (8 atoms, spin-polarised): 11 s (1,408 k-points) and 29 s (3,146 k-points) on 16 vCPUs.", "r²SCAN single point (8 atoms, 700 k-points, spin-polarised): 19 s on 4 vCPUs (AMD EPYC).", "Together these used 12 vCPU-minutes."]}}